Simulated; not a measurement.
{"formula": "Rb2K2HgAs2", "space_group": "R-3m", "property": "spin–orbit splittings at the band edges", "method": {"name": "r²SCAN with spin–orbit coupling", "program": "dft", "known_error": "In our tests on 11 semiconductors with no atom heavier than tellurium, r²SCAN's split-off energies were typically 5% under the measured ones (in Carrier and Wei, arXiv:cond-mat/0403409), while its gaps are usually too narrow, and its spin splittings have had only one test against measurement (Sakano et al., arXiv:1205.3005)."}, "notes": ["The bands, and so the gap, were made self-consistent with spin–orbit coupling, with no atom moved.", "The crystal has an inversion, which with time reversal keeps every level twofold, so no band's spins are split.", "Coordinates of k are in the reciprocal axes of the conventional cell.", "The remaining notes are on the crystal's structure and ground state.", "Without spin–orbit coupling, a narrow gap in r²SCAN+rVV10 of a compound of Sb, Te, Hg or Tl can be too wide as well as too narrow."], "values": {"r²SCAN_gap_without_the_coupling_eV": 1.0, "r²SCAN_gap_with_the_coupling_eV": 0.99, "valence_top_at": "zone-boundary point k = (0.5, 0, 0.5)", "conduction_bottom_at": "Γ", "valence_spin_splitting_meV": 0, "valence_spin_splitting_coefficient_α_eV_Å": 0, "conduction_spin_splitting_meV": 0, "conduction_spin_splitting_coefficient_α_eV_Å": 0}, "structure": {"cell": {"a": 5.778, "c": 28.701}, "sites": [["Rb", "6c", 0, 0, 0.2064], ["K", "6c", 0, 0, 0.385], ["Hg", "3a", 0, 0, 0], ["As", "6c", 0, 0, 0.0864]], "relaxed_in": "r²SCAN+rVV10", "starting_structure": "a calculated one from the Open Quantum Materials Database"}, "ground_state": {"method": "r²SCAN+rVV10", "program": "dft", "energy_above_hull_meV_per_atom": 4, "magnetic_order": "none"}, "notes_on_the_results": {"notes": ["Without the coupling, neither edge is a threefold level that lies clear of the other bands, so no split-off energy is given."]}, "run_times": {"this_property": ["r²SCAN single point, 2 runs (7 atoms): 12 s (32 k-points) and 15 s (196 k-points) on 4 vCPUs.", "r²SCAN single point with band energies, 2 runs (7 atoms, 32 k-points): 10 s (bands at 40 k-points) and 12 s (bands at 19 k-points) on 4 vCPUs.", "r²SCAN+SOC single point with band energies (7 atoms, 32 k-points, with a search for the band edges over many further k-points): 9 s on 16 vCPUs (AMD EPYC).", "Together these used 5.7 vCPU-minutes."]}}